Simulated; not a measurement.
{"formula": "Ca3GaAlSn2", "space_group": "Imm2", "property": "Bader charges", "method": {"name": "r²SCAN, with Bader's analysis of the density", "program": "our DFT code", "known_error": "In our tests on over 100 crystals, our DFT code's and VASP's mean charges of an element differed by 0.01 e in the median, and by about 0.3 e at most, in perchlorates, where our DFT code's match a calculation with all the electrons."}, "notes": ["Sites are numbered by element in the order of the structure's list, and are given only where an element's atoms differ by 0.05 e or more.", "A Bader charge is not an oxidation state: in a salt it's usually smaller, and in an alloy it also counts how the atoms share the space.", "Our own script averages the atoms' charges, and gives any maximum of the density on a bond between two like atoms of a non-metal or metalloid to those atoms.", "Electrons between the atoms, as in an electride, count as an atom's unless the density has a maximum there.", "The values leave out spin–orbit coupling."], "values": {"mean_charges_e": {"Ca": 1.38, "Ga": -1.25, "Al": 0.7, "Sn": -1.79}, "charges_of_unlike_sites_e": {"Sn1": -1.38, "Sn2": -2.2}, "mean_basin_volumes_Å3": {"Ca": 16.1, "Ga": 31.7, "Al": 19.5, "Sn": 47.2}}, "structure": {"cell": {"a": 4.356, "b": 4.678, "c": 19.03}, "sites": [["Ca", "2a", 0, 0, 0], ["Ca", "2a", 0, 0, 0.3638], ["Ca", "2b", 0, 0.5, 0.6786], ["Ga", "2b", 0, 0.5, 0.117], ["Al", "2b", 0, 0.5, 0.2445], ["Sn", "2a", 0, 0, 0.5356], ["Sn", "2a", 0, 0, 0.8261]], "relaxed_in": "r²SCAN", "starting_structure": "a calculated one from the Open Quantum Materials Database"}, "ground_state": {"method": "r²SCAN", "program": "our DFT code", "energy_above_hull_meV_per_atom": 5, "magnetic_order": "none"}, "run_times": {"this_property": ["Our DFT code, r²SCAN single point with Bader charges (7 atoms, 512 k-points): 41 s on 4 vCPUs (AMD EPYC)."]}}